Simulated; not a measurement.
{"formula": "Mg3Ir", "space_group": "P6_3cm", "property": "Mössbauer parameters", "of": {"nucleus": "193Ir"}, "method": {"name": "r²SCAN", "program": "dft", "known_error": "These runs use's own PAW data, which differ from the ground state's."}, "notes": ["Spin–orbit coupling is left out, which can move the gradients at and beside Ir. In our tests it moved some heavy elements' by next to nothing, and Bi's in Bi₂Se₃ by over half."], "structure": {"cell": {"a": 7.856, "c": 8.204}, "sites": [["Mg", "2a", 0, 0, 0], ["Mg", "4b", "1/3", "2/3", 0.1095], ["Mg", "6c", 0.2872, 0, 0.2368], ["Mg", "6c", 0.3714, 0, 0.8961], ["Ir", "6c", 0.3282, 0, 0.567]], "relaxed_in": "r²SCAN", "starting_structure": "a calculated one from the Materials Project"}, "values": {"sites": {"Ir": {"isomer_shift_mm_per_s": 1.15, "quadrupole_splitting_mm_per_s": -0.71, "Vzz_1e21_V_per_m2": -4.41, "asymmetry": 0.49, "Vzz_axis": "towards a neighbouring Mg"}}}, "ground_state": {"method": "r²SCAN", "program": "dft", "energy_above_hull_meV_per_atom": 0, "magnetic_order": "none"}, "notes_on_the_results": {"notes": ["The parameters are for atoms at rest. Velocities are for the γ ray of 73 keV. The splitting has the sign of eQVzz, for the ground level's tabulated quadrupole moment Q of +751 mb (Stone, IAEA, INDC(NDS)-0833, 2021).", "At Ir, a coarser mesh of k-points changes the quadrupole splitting by 0.12 mm/s.", "By Löwdin's projections in the DFT code, Ir's d orbitals hold 8.88 electrons, and dxy + dx²−y² − (dxz + dyz)/2 − dz² is 0.00, with z along the axis of Vzz. These counts move charge from anions to cations, so they compare only between sites with like neighbours, and to about 0.03 electron. A positive imbalance makes Vzz more positive, but uneven p orbitals, which aren't counted, often outweigh it.", "The isomer shift is against Ir metal, from the density at the nucleus by a straight line that is fitted to the measured shifts of 7 sites. So few sites make the known error itself unsure, and five of them are complex ions, which we calculated in salts of our own choice."]}, "run_times": {"this_property": ["r²SCAN single point with electric field gradients (24 atoms, 8×8×8 k-mesh): 2.2 min on 4 vCPUs (Intel Xeon).", "r²SCAN single point with electric field gradients on a coarser k-mesh as a check (24 atoms, 294 k-points): 1.7 min on 4 vCPUs (Intel Xeon).", "r²SCAN single point (24 atoms, 294 k-points): 24 s on 16 vCPUs (AMD EPYC).", "Together these used 22 vCPU-minutes."]}}